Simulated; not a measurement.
{"formula": "VBr2", "space_group": "P-3m1", "property": "magnetic ground state among collinear orders", "method": {"name": "r²SCAN+U+rVV10 (U = 1 eV on V)", "program": "dft", "known_error": "On oxides and halides with a U in our tests, it told rightly whether a magnet has a net moment or is an antiferromagnet in 158 of 184, missed measured ordered moments by 0.3 μB on average, and gave an order to 10 of 11 that really have none. Its competing phases and elements may have used one too. Put on one zero, their energies agreed within 0.13 meV per atom in nine of ten, but about one magnetic run in fifty ended in another state."}, "notes": ["The moments are spins alone, and a site's is that within a sphere whose radius is about 0.4 of its atom's shortest bond.", "In our tests on five chlorides and bromides, the gap in r²SCAN with a U was up to 1.5 eV too narrow."], "caution": "Some of these results are doubtful; see the notes after them.", "structure": {"cell": {"a": 3.775, "c": 6.22}, "sites": [["V", "1a", 0, 0, 0], ["Br", "2d", "1/3", "2/3", 0.2415]], "relaxed_in": "r²SCAN+U+rVV10 (U = 1 eV on V)", "starting_structure": "a calculated one from the Materials Project"}, "values": {"magnetic_order": "antiferromagnetic", "kind_of_order_is_decided_in_this_method": true, "net_moment_μB_per_formula_unit": 0.0, "site_moments_μB": {"V": [2.57, -2.57]}, "list_of_orders": [{"order": "the ground state's order (spins opposed in 2/3 of the V–V pairs at 3.82 Å, all at 6.15 Å and 1/3 at 6.61 Å)", "energy_meV_per_magnetic_atom": -11.8}, {"order": "spins opposed in 2/3 of the V–V pairs at 3.82 Å, half at 6.15 Å and 1/3 at 6.61 Å", "energy_meV_per_magnetic_atom": -11.7}, {"order": "spins opposed in 2/3 of the V–V pairs at 3.82 Å, none at 6.15 Å and 1/3 at 6.61 Å", "energy_meV_per_magnetic_atom": -11.6}, {"order": "spins opposed in 2/3 of the V–V pairs at 3.82 Å, all at 6.15 Å and 2/3 at 6.61 Å", "energy_meV_per_magnetic_atom": -11.2}, {"order": "parallel spins", "energy_meV_per_magnetic_atom": 0}]}, "ground_state": {"method": "r²SCAN+U+rVV10", "program": "dft", "energy_above_hull_meV_per_atom": 0}, "notes_on_the_results": {"notes": ["By their coarse meshes of k-points, the list's energies can be several meV off.", "Spins are opposed in 2/3 of the V–V pairs at 3.77 Å.", "This is the lowest state found from nine collinear starts. The list's distances and energies, per V, are from rougher runs with fewer k-points, on the structure relaxed from parallel spins. With the two compared states relaxed and with the full k-points, this state lies 18.5 meV per V below parallel spins. The list leaves out further states, from −11.1 up.", "By our own fit to the orders' energies, the V–V pairs at 3.82 Å favour opposed spins, yet this order has 1/3 of them parallel. So a non-collinear order, which this search leaves out, may be lower on the undistorted crystal, although this order's distortion can make up for that.", "In its magnetic order, a distortion strains the crystal by up to 0.5% and shifts atoms by up to 0.03 Å, which is averaged out in the structure that is given."]}}